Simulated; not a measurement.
{"subject": "Segregation of Mo in place of Al to the Σ3 (111)[1-10] symmetric tilt boundary of RuAl (CsCl type)", "series": ["Guests in place of Al at the Σ3 (111)[1-10] symmetric tilt boundary of RuAl (CsCl type), in which the guest changes", "Mo in place of Al at the grain boundaries of RuAl (CsCl type), in which the boundary changes"], "method": "Plane-wave PAW r²SCAN, at a cutoff of 450 eV, with no spin–orbit coupling, zero-point energy or entropy. The periodic cell has 112 sites and one guest for every 0.62 nm² of the boundary, 8.4 Å from its images. Its size is fixed, and its second boundary, whose atoms are held, is 12.5 Å away. The learned potential PET-MAD proposed forms at the boundary from 20 starts. r²SCAN relaxed 2 of those forms, mostly the likeliest to be lowest. The perfect crystal, in a cell of 128 sites, was searched likewise. Throughout, the perfect crystal included, the guest replaces one Al atom. It may prefer another sort of site, which isn't compared here. A guest beside a vacancy wasn't tried, and a large one may lie lower there. Relaxations ran to 0.015 eV/Å, looser than the program's default, on 6 k-points with a Gaussian smearing of 0.25 eV. Each energy is a single point on 39 k-points, at a smearing of 0.15 eV, with a search for lower electronic states, extrapolated to no smearing. In those the program solves a few k-points and interpolates to the rest, which isn't its default, and the search's trials take a coarser mesh. The other cells' meshes are about as dense. The other methods are such single points on r²SCAN's lowest structures, scaled to their own volume of RuAl: PBEsol (360 eV, lengths × 0.9975) and RPBE (360 eV, lengths × 1.0131). Neighbours are an element's atoms up to 1.25 times as far as its nearest. A segregation energy is a form's energy less that of the guest's lowest form in the perfect crystal, so a negative one means that the boundary binds it. Whether the guest would dissolve or precipitate isn't tested.", "known_errors": "In our tests on 6 cases in conducting compounds, twice the area moved the lowest segregation energy by 0.03 eV on average (3% of the mean size, and at most 0.05 eV), and the change in the work of separation by 0.02 eV on average (2% of the mean size, and at most 0.03 eV). Harder searches on other potentials found a form over 0.05 eV lower, in the bulk or at the boundary, in 1 of 20 random cases, and on the faces in 1 of 20. The wider cells were of NiAl, RuAl and TiN, the searches were in those, ZrN and TaN, and neither had a silicide or an antisite.", "lab_check": "Too few measurements could be compared to pass or fail our segregation energies in conducting compounds. Against the only one, a loosely measured free energy in NiAl, r²SCAN bound the guest too strongly, by 438% of the measured size.", "clean_boundary": {"method": "r²SCAN", "crystal": "CsCl type", "sigma": 3, "disorientation_deg": 60.0, "energy_J_m2": 1.557, "excess_volume_A": 0.43, "work_of_separation_J_m2": 4.41, "roomiest_hole_radius_A": 2.08, "roomiest_hole_radius_in_the_bulk_A": 1.67, "repeat_in_coincidence_cells": 1, "found_by": "A search of 1,140 trials on interatomic potentials, ranked by the learned PET-MAD, varied the grains' slide, the boundary's number of atoms and its repeat, at the crystal's composition. r²SCAN relaxed the lowest candidates, and this is the lowest of those that ended soundly, or the simplest that ties with it."}, "in_the_perfect_crystal": [{"form": "in place of Al", "r²SCAN": {"site_without_the_guest": {"neighbours": "8 Ru at a mean 2.58 Å and 6 Al at a mean 2.98 Å", "Voronoi_volume_A3": 13.3}, "guest_to_neighbours_A": {"Ru": [2.59, 2.59, 2.59, 2.59, 2.59, 2.59, 2.59, 2.59], "Al": [3.0, 3.0, 3.0, 3.0, 3.0, 3.01]}, "guest_Voronoi_volume_A3": 13.4, "largest_move_of_the_host_A": 0.03, "guest_Bader_charge_e": 0.9, "guest_Hirshfeld_moment_muB": 0.0}, "PBEsol": {"guest_Hirshfeld_moment_muB": 0.0}, "RPBE": {"guest_Hirshfeld_moment_muB": 0.0}}], "at_the_boundary": [{"form": "in place of Al, 2.0 Å from the plane (the tightest site)", "such_places_per_nm2": 12.98, "r²SCAN": {"site_without_the_guest": {"neighbours": "7 Ru at a mean 2.54 Å and 6 Al at a mean 3.08 Å", "Voronoi_volume_A3": 14.4}, "guest_to_neighbours_A": {"Ru": [2.51, 2.56, 2.56, 2.56, 2.58, 2.58, 2.58], "Al": [3.01, 3.01, 3.01, 3.12, 3.12, 3.12]}, "guest_Voronoi_volume_A3": 14.6, "largest_move_of_the_host_A": 0.11, "guest_Bader_charge_e": 0.84, "guest_Hirshfeld_moment_muB": 0.0, "segregation_energy_eV": 0.51}, "PBEsol": {"guest_Hirshfeld_moment_muB": 0.0}, "RPBE": {"guest_Hirshfeld_moment_muB": 0.0}}, {"form": "in place of Al, on the plane (the roomiest site)", "such_places_per_nm2": 6.49, "r²SCAN": {"site_without_the_guest": {"neighbours": "8 Ru at a mean 2.68 Å and 6 Al at a mean 3.12 Å", "Voronoi_volume_A3": 15.8}, "guest_to_neighbours_A": {"Ru": [2.66, 2.66, 2.66, 2.66, 2.67, 2.67, 2.78, 2.78], "Al": [3.1, 3.1, 3.11, 3.11, 3.11, 3.11]}, "guest_Voronoi_volume_A3": 16.0, "largest_move_of_the_host_A": 0.18, "guest_Bader_charge_e": 0.79, "guest_Hirshfeld_moment_muB": 0.0, "segregation_energy_eV": 0.64}}], "lowest_form": {"segregation_energy_eV": {"r²SCAN": 0.51, "PBEsol": 0.45, "RPBE": 0.44}, "agreement": "The methods agree on the sign. In r²SCAN, PBEsol and RPBE the guest prefers the bulk. They span 0.07 eV, or 14% of the largest."}, "cohesion": {"method": "The cell is parted at a weak cut, though not the weakest, by 13 Å of vacuum, with a dipole correction, and relaxed. The change in the work of separation is the guest's energy on the faces less that in its lowest form at the boundary (Rice and Wang's measure), so a positive one strengthens it and a negative one embrittles it. This is ideal brittle parting, with no plasticity, and it matters only as far as the guest gathers there. r²SCAN relaxed 3 of the potential's forms on the faces.", "lab_check": "Too few measurements could be compared to pass or fail our changes to cohesion in conducting compounds. r²SCAN had the right sign for 0 of 2 guests that mechanical tests find to strengthen NiAl's boundaries, or for 2 of 2 with the guest left where the cut finds it. No other compound was checked.", "doubts": ["Some of these results are doubtful; see the notes after them."], "with_the_guest_in_its_lowest_form_on_or_just_under_either_face": {"form": "in place of Al, 2.3 Å beneath the outermost plane of a face that ends in Ru", "r²SCAN": {"site_without_the_guest": {"neighbours": "8 Ru at a mean 2.58 Å and 6 Al at a mean 2.96 Å", "Voronoi_volume_A3": 13.2}, "guest_to_neighbours_A": {"Ru": [2.39, 2.6, 2.6, 2.6, 2.64, 2.65, 2.65, 2.66], "Al": [2.89, 2.9, 2.9, 3.04, 3.04, 3.04]}, "guest_Voronoi_volume_A3": 13.3, "largest_move_of_the_host_A": 0.1, "guest_Bader_charge_e": 0.91, "guest_Hirshfeld_moment_muB": 0.11, "change_in_work_function_eV": 0.07, "segregation_energy_eV": 0.06}, "PBEsol": {"guest_Hirshfeld_moment_muB": 0.03}, "RPBE": {"guest_Hirshfeld_moment_muB": 0.06}, "change_in_work_of_separation_eV_per_guest": {"r²SCAN": -0.46, "PBEsol": -0.74, "RPBE": -0.62}, "at_this_coverage": {"r²SCAN": {"J_m2": -0.12, "percent_of_the_clean_work": -2.7}}, "agreement": "The methods agree on the sign. In r²SCAN, PBEsol and RPBE it lowers the work of this parting, which may not be the easiest. They span 0.28 eV, or 38% of the largest."}, "with_the_guest_left_where_that_cut_finds_it": "That cut misses the guest, which stays 1.5 Å under a face.", "notes_on_the_results": {"doubts": ["In r²SCAN, PBEsol and RPBE, on the faces, the cell without the guest is magnetic, and the guest can change its moments.", "So its faces are metastable, and the value of a guest that disturbs them is unsure by up to about 0.8 eV."]}}, "structure": {"about": "The lowest form at the boundary, relaxed in r²SCAN, in Å, from the guest outwards. The boundary is normal to z.", "cell": [[8.437, 0.0, 0.0], [4.219, 7.307, 0.0], [0.0, 0.0, 24.968]], "atoms": "Mo 0.00 0.00 0.00; Ru 0.00 0.00 -2.51; Ru -2.13 1.23 -0.72; Ru 2.13 1.23 -0.72; Ru 0.00 -2.46 -0.72; Ru 0.00 2.42 0.88; Ru -2.10 -1.22 0.88; Ru 2.10 -1.22 0.88; Al 0.00 2.46 -1.73; Al 2.13 -1.23 -1.73; Al -2.13 -1.23 -1.73; Al 0.00 -2.43 1.95; Al -2.11 1.22 1.95; Al 2.11 1.22 1.95; Al 0.00 0.00 3.95; Ru 0.00 2.44 3.20; Ru 2.11 -1.22 3.20; Ru -2.11 -1.22 3.20; Al 2.12 1.22 -3.39; Al -2.12 1.22 -3.39; Al 0.00 -2.45 -3.39; Al -2.11 3.65 0.04; Al 2.11 3.65 0.04; Al -4.22 0.00 0.04; Ru 0.00 2.41 -4.23; Ru 2.09 -1.21 -4.23; Ru -2.09 -1.21 -4.23; Ru 2.11 3.65 -2.51; Ru 4.22 0.00 -2.51; Ru -4.22 -2.44 -0.66; Ru 4.22 2.43 0.86; Al 4.22 2.44 -1.77; Al 0.00 0.00 -5.19; Ru 2.11 1.22 4.61; Ru 0.00 -2.44 4.61; Ru -2.11 1.22 4.60; Al -4.22 -2.44 1.99; Al 4.22 0.00 3.97; Al 2.11 -3.65 3.97; Al -2.11 -3.65 3.97; Ru 4.22 2.44 3.19; Al -4.22 -2.44 -3.38; Al 2.11 -1.22 5.77; Al -2.11 -1.22 5.77; Al 0.00 2.44 5.77; Ru 4.22 2.43 -4.27; Ru 2.11 1.22 -6.01; Ru -2.11 1.22 -6.01; Ru 0.00 -2.44 -6.01; Ru 0.00 0.00 6.49; Al -2.10 3.65 -5.13; Al -4.22 -0.01 -5.13; Al -2.11 -3.65 -5.13; Ru -4.22 -2.44 4.62; Al 0.00 2.43 -6.74; Al 2.11 -1.22 -6.74; Al -2.11 -1.22 -6.74; Al 4.22 2.44 5.77; Ru 6.33 3.65 -2.51; Ru -4.22 -2.44 -6.00; Ru 4.22 0.00 6.50; Ru 2.11 3.65 6.50; Al 2.11 1.22 7.37; Al 0.00 -2.43 7.37; Al -2.11 1.22 7.37; Ru 0.00 0.00 -7.88; Al 4.22 2.43 -6.75; Ru 0.00 2.43 8.25; Ru 2.11 -1.22 8.25; Ru -2.11 -1.22 8.25; Al -4.22 -2.44 7.37; Al 2.11 1.22 -8.53; Al -2.11 1.22 -8.53; Al 0.00 -2.44 -8.53; Ru 2.11 3.65 -7.87; Ru -2.11 3.65 -7.87; Ru -4.22 -0.01 -7.87; Al 0.00 0.00 9.12; Ru 4.22 2.43 8.25; Ru 0.00 2.43 -9.33; Ru 2.11 -1.22 -9.33; Ru -2.11 -1.22 -9.33; Ru 6.33 3.65 6.50; Al -4.22 -2.44 -8.53; Al 2.11 3.65 9.13; Al -4.22 0.00 9.13; Ru 2.11 1.22 10.00; Ru -2.11 1.21 10.00; Ru 0.00 -2.44 10.00; Al 0.00 0.00 -10.49; Ru 4.22 2.43 -9.33; Al 0.00 2.43 10.74; Al 2.11 -1.22 10.74; Al -2.11 -1.22 10.74; Ru -4.22 -2.44 9.99; Al 2.11 3.65 -10.49; Al -2.11 3.65 -10.49; Al 4.22 0.00 -10.49; Al 6.33 3.65 9.13; Al 4.22 2.43 10.73; Ru 0.00 0.00 11.87; Ru 0.00 2.43 -11.65; Ru 2.11 -1.22 -11.65; Ru -2.11 -1.22 -11.65; Ru 2.11 3.65 11.87; Ru -2.11 3.65 11.87; Ru -4.22 0.00 11.87; Ru 4.22 2.43 -11.65; Al 2.11 1.22 -12.45; Al -2.11 1.22 -12.45; Al 0.00 -2.44 -12.45; Al -4.22 -2.44 -12.45"}, "run_times": ["relaxations with the learned potential PET-MAD, which propose the guest's sites, 3 runs (112 to 128 atoms): 44 to 88 s each on 16 vCPUs (AMD EPYC, Intel Xeon).", "r²SCAN relaxation, 11 runs (112 to 128 atoms): 88 to 1,256 s each on 8 vCPUs (AMD EPYC, AMD EPYC 9755, Intel Xeon).", "r²SCAN single point, with a search for lower electronic states, in the DFT code, 3 runs (112 to 128 atoms): 162 to 1,782 s each on 16 vCPUs (AMD EPYC).", "r²SCAN single point, with a search for lower electronic states, in the DFT code, 2 runs (112 to 128 atoms): 30 to 79 s each on one H200.", "PBEsol stresses of the perfect crystal, for its lattice, in the DFT code (2 atoms): 5 s on 16 vCPUs (AMD EPYC).", "PBEsol single point, with a search for lower electronic states, in the DFT code, 3 runs (112 to 128 atoms): 17 to 33 s each on one H200.", "RPBE stresses of the perfect crystal, for its lattice, in the DFT code (2 atoms): 5 s on 16 vCPUs (AMD EPYC).", "RPBE single point, with a search for lower electronic states, in the DFT code, 2 runs (112 to 128 atoms): 17 to 56 s each on one H200.", "RPBE single point, with a search for lower electronic states, in the DFT code, 3 runs (112 to 128 atoms): 21 to 57 s each on one H100.", "r²SCAN single point, with a search for lower electronic states, in the DFT code, 3 runs (112 atoms): 698 to 918 s each on 8 vCPUs (AMD EPYC, Intel Xeon).", "PBEsol single point, with a search for lower electronic states, in the DFT code, 2 runs (112 atoms): 312 to 350 s each on 8 vCPUs (AMD EPYC, Intel Xeon).", "RPBE single point, with a search for lower electronic states, in the DFT code, 2 runs (112 atoms): 357 to 537 s each on 8 vCPUs (AMD EPYC, Intel Xeon).", "PBEsol single point, with a search for lower electronic states, in the DFT code, 2 runs (112 atoms): 28 to 36 s each on one H100."]}